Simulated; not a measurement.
{"formula": "CdSiAsP", "space_group": "Cc", "property": "piezoelectric response", "method": {"name": "r²SCAN, from the Berry phases and stresses of strained cells, the Born charges and the vibrations at Γ, at 0 K", "program": "dft", "known_error": "In our tests of r²SCAN on three crystals like wurtzite, d₃₃ was 2 to 20% from the measured one, and a soft crystal's coefficients, or those whose electrons' and atoms' parts largely cancel, can be much further off."}, "notes": ["The coefficients are the independent ones of one domain, in Voigt's notation, with x along a and y in the plane of a and b. e is for a held strain, and d for a free crystal.", "The remaining notes are on the crystal's structure and ground state.", "The gap in r²SCAN is typically 20 to 30% too narrow, by our tests."], "caution": "Some of these results are doubtful; see the notes after them.", "values": {"largest_longitudinal_e_C_per_m2": 0.14, "largest_longitudinal_d_pC_per_N": 1.4, "largest_shear_d_pC_per_N": 3.4, "size_of_hydrostatic_d_pC_per_N": 0.2, "largest_longitudinal_g_mV_m_per_N": 12.0, "largest_thickness_coupling_k2_percent": 0.1, "largest_shear_thickness_coupling_k2_percent": 0.5, "largest_clamped_film_e31f_C_per_m2": 0.18, "largest_harvesting_figure_GPa": 0.3, "e_C_per_m2": {"e11": -0.08, "e12": 0.01, "e13": 0.02, "e15": -0.16, "e24": 0.17, "e26": 0.01, "e31": 0.08, "e32": -0.06, "e33": 0.0, "e35": 0.0}, "d_pC_per_N": {"d11": -0.9, "d12": 0.1, "d13": 0.7, "d15": -3.1, "d24": 3.2, "d26": 0.4, "d31": 0.8, "d32": -0.7, "d33": 0.0, "d35": 0.0}, "elastic_constants_GPa": {"C11": 133, "C12": 37.0, "C13": 60.8, "C22": 133, "C23": 60.9, "C33": 98.2, "C44": 52.4, "C55": 52.6, "C66": 31.1, "C15": -1.2, "C25": 1.2, "C35": -1.2, "C46": -0.4}}, "structure": {"cell": {"a": 8.217, "b": 8.213, "c": 6.694, "beta": 127.05}, "sites": [["Cd", "4a", 0, 0.1332, 0], ["Si", "4a", 0.0128, 0.38, 0.5], ["As", "4a", 0.1545, 0.1443, 0.7493], ["P", "4a", 0.1121, 0.3991, 0.251]], "relaxed_in": "r²SCAN", "starting_structure": "a calculated one from the Open Quantum Materials Database"}, "ground_state": {"method": "r²SCAN", "program": "dft", "energy_above_hull_meV_per_atom": 3, "magnetic_order": "none"}, "notes_on_the_results": {"notes": ["The longitudinal e is largest in size along (x, y, z) = (0.90, 0.00, 0.44), at −0.14 C/m². Of that, +0.64 comes from the electrons with the atoms held, and −0.78 from the atoms' shifts.", "A plate's most nearly longitudinal thickness vibration has a coupling k² of up to 0.1%, with the plate's normal along (x, y, z) = (0.92, 0.00, 0.39). Along it, the static permittivity with the cell held is 13.1, and the stiffness against stretching is 139 GPa. A shear thickness vibration's k² is up to 0.5%, with the normal along (x, y, z) = (−0.98, 0.00, 0.20). Its motion is along (x, y, z) = (0.28, 0.00, 0.96), with an e of 0.17 C/m² in size and a stiffness at zero field of 48.1 GPa. The static permittivity along that normal is 13.2.", "In a film that its substrate holds in the plane, the transverse coefficient e₃₁,f, which is the charge on its faces for a stretch in the plane, is up to 0.18 C/m² in size, with the film's normal along c, which is (x, y, z) = (−0.60, 0.00, 0.80). With that normal, e₃₁,f is +0.18 C/m² for a stretch along (x, y, z) = (0.80, 0.00, 0.60), against −0.01 for one across that. Of the +0.18, −0.10 comes from the electrons with the atoms held, and +0.28 from the atoms' shifts, to which the vibration at 136 cm⁻¹ (40% Cd, 25% Si, 21% P and 15% As, by kinetic energy) gives +0.22. The harvesting figure e₃₁,f²/ε is up to 0.3 GPa, with the normal along c, which is (x, y, z) = (−0.60, 0.00, 0.80), where the film's relative permittivity is 12.8.", "In size, the largest longitudinal d is 1.4 pC/N, along (x, y, z) = (0.93, 0.00, 0.37). The largest voltage coefficient g of a plate with electrodes on its faces, which is d over the free crystal's permittivity, both along its normal, is 12.0 mV m/N, along (x, y, z) = (0.93, 0.00, 0.38). The largest shear coefficient of any cut is 3.4 pC/N in size, with the field along (x, y, z) = (−0.97, 0.00, 0.22), and the shear in a plane that contains the field. The hydrostatic coefficient, which is the polarisation that an equal pressure on all sides gives, is 0.2 pC/N in size.", "The electrons' and the atoms' parts largely cancel, so e and the figures that follow from it are rough."]}, "run_times": {"this_property": ["r²SCAN DFPT Γ-point phonons, permittivity and Born charges with their ground state (8 atoms, 128 k-points, further k-points of its own for the field's response): 90 s on 16 vCPUs (AMD EPYC).", "r²SCAN single point with Berry-phase polarisation, 9 runs (8 atoms, 180 k-points): 36 to 69 s each on 4 vCPUs (AMD EPYC), summing to 7.5 min.", "Together these used 54 vCPU-minutes."]}}